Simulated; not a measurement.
{"subject": "A step of wet etching: the Ge–H bond of GeH(GeH₃)₂–H, attacked in water by water, with 6 further water molecules", "context": "The cluster is a free molecule that stands for one site of germanium, with no lattice to hold it. The etchant is met in rinses and every aqueous bath. Clusters and etchants are crossed systematically, so this needn't be a workable etch, and one step's rate isn't a film's etch rate.", "cluster_smiles": "[GeH3][GeH:1]([GeH3])[H:2]", "etchant_smiles": "[OH2:3]", "numbered_atoms": "1 is the centre, 2 leaves it, and 3 or an atom like it attacks. Protons on N, O, S and halogens are free to move, so the names are of the starting forms.", "total_charge": 0, "method": {"search": "A learned potential (OrbMol-v2), with a correction for the solvent that we fitted to DFT, searched at random for the complexes, intermediates and saddles, with protons passing directly or by way of the other molecules. It kept only paths on which the named etchant breaks the named bond, though a water may bind the centre too, and which leave the cluster's other bonds whole. So an attack by another of the molecules, on another bond or on a capping group may be faster. Most of that search ran on a quicker network that we taught to copy the potential, which then refined the lowest. All structures are closed shells, so no path by way of radicals, or of the solid's own electrons and holes, was searched.", "structures_and_vibrations": "B3LYP-D4 in PySCF, in a C-PCM continuum of water with SMD's radii (but at least 2 Å for metals), then converged the lowest candidates, followed each saddle downhill to both its ends by relaxations in short steps, and gave the vibrations, by differences of its forces. Its basis is def2-SVP on H to F, and def2-TZVP on heavier atoms without the main groups' f functions, with diffuse functions on N, chalcogens and halogens. Every structure, vibration and energy here is from DFT or beyond. ", "energies": "Final energies are single points by PySCF, in the def2-TZVPD basis with density fitting, in SMD's continuum of water at 25 °C, with SMD18's radii for Br and I and at least 2 Å for each metal. Elements past Kr have def2's scalar-relativistic core potentials, and there is no other relativity, no spin–orbit coupling and no counterpoise correction. The second continuum is C-PCM, with 1.2 times the van der Waals radii (1.32 Å for H, and at least 2.4 Å for metals) and no surface tensions. The values in a vacuum are on the same structures. There most ions with two or more negative charges don't bind their last electrons, which only the basis holds in. CCSD(T) is a composite estimate of its basis limit in a vacuum, with ωB97M-V's solvation energy added: Hartree–Fock in quadruple zeta, MP2's correlation extrapolated from triple and quadruple zeta (both by PySCF), and Psi4's DLPNO-CCSD(T) less its local MP2 in triple zeta, with its normal cut-offs, but for a tight one on pairs and looser ones on triples. The bases are jun-cc-pV(n+d)Z for H, B to F and Al to Cl, cc-pwCVnZ for the d block, and aug-cc-pwCVnZ less its highest diffuse shell for the heavier p block, with core potentials from Cu on. The d block's outer cores and the heavier p block's d shells are correlated, and other cores are frozen. On 14 small reactions of ours, the local approximation was 0.014 eV (0.6% of their mean size) from canonical CCSD(T) on average, and at most 0.04 eV (3%), and bound every complex a little too weakly.", "charges_and_bond_orders": "Charges, Wiberg's bond orders (both in intrinsic atomic orbitals) and frontier levels are ωB97M-V's in SMD. Atoms are numbered by their lines in that point's own structure, and angles are in degrees.", "free_energies": "A free energy adds to each method's energy the zero-point and thermal terms of a rigid rotor and harmonic oscillator, with Grimme's free-rotor entropy for soft modes, at 1 mol/L. Each state is the lowest arrangement that was found for it, with no symmetry number or entropy of conformers, so values are for one bond. Changes of conformer and of hydrogen bonds, the moves of protons away from an intermediate's centre or within the reactants' and products' complexes, and a metal's uptake of water are all taken to be fast.", "barriers_and_rates": "The barrier is the largest rise in free energy along the path, from the separate reactants, their complex, or any intermediate that is reached before that rise's top. B3LYP-D4, with estimated thermal terms, judges which minima off the path are so reached. But where such a minimum seemed deep enough to raise the barrier, and its way in lay within about 30 kJ/mol of that top, ωB97M-V at 25 °C settles it for all methods. Every method's barrier is along the path that is lowest by ωB97M-V, which needn't be its own lowest. Rates are Eyring's, with no tunnelling or recrossing. The continuum is that of pure water at 25 °C at every temperature, which is a rough stand-in for a hot or concentrated bath, and its own entropy is counted in the energy. Bringing molecules together costs a gas's entropy here, so a barrier from the separate reactants probably grows too fast with temperature, by roughly 15 kJ/mol in 100 K, and these rates give no reliable activation energy."}, "known_errors": "These calculations missed their check against measurements, in every method. On 31 measured rates of molecules in water, ωB97M-V's barriers are 13 kJ/mol (17%) off on average, which is over a hundredfold in rate. It orders 49 of 53 clearly different pairs of molecules' rates rightly, but its differences are about as far off as the measured ones are large. Against 19 etch rates of Si, Ge and their compounds, each taken as one site's barrier, it's 27 kJ/mol (30%) off, and orders only 16 of 21 clear pairs rightly, so it doesn't predict selectivities. Its 22 activation energies are 30 kJ/mol (51%) too low on average. No molecule tested an oxidation, fluoride's attack on Si, or any bond of Si or Ge but Si–O, and nothing tested HfO₂, ZrO₂, a low-k film or any III–V compound but AlN. For bonds of Ge, ωB97M-V rightly makes SiGe slower than Si in TMAH, but with a barrier 40 kJ/mol (46%) too high. That of Ge in H₂O₂ is 57 (83%) too high, which wrongly makes it slower than Si there, though it really etches far faster. In our own tests, three new searches in place of the one, with an earlier and less thorough way of following them up, moved 102 barriers by 4 kJ/mol (6%) on average, 13 of them by over 10, and by at most 26. Converging and vibrating the structures again in a triple-zeta basis on every atom moved 21 smaller cases' barriers by 1.2 kJ/mol (1.4%) on average, and by at most 4. The forces leave out the grid's response. Adding it, on a finer grid, moved 34 structures' free energies by 0.3 kJ/mol on average (0.4% of a typical barrier), and by at most 3.", "separate_reactants": {"about": "The zero of every level is the cluster alone at 1 mol/L, and the etchant together with its waters at 7.9 mol/L, which is pure water's 55.3 shared among such clusters, each in the continuum.", "cluster": {"centre": "Ge2", "centre's_charge": 0.15, "centre's_neighbours": [{"atoms": "Ge2–H7", "group": "H, which leaves", "length_ang": 1.546, "bond_order": 0.97, "charge": -0.08}, {"atoms": "Ge2–Ge1", "group": "GeH₃", "length_ang": 2.437, "bond_order": 0.99, "charge": 0.28, "angle_from_the_leaving_atom": 110}, {"atoms": "Ge2–Ge3", "group": "GeH₃", "length_ang": 2.437, "bond_order": 0.99, "charge": 0.28, "angle_from_the_leaving_atom": 110}, {"atoms": "Ge2–H8", "group": "H", "length_ang": 1.546, "bond_order": 0.97, "charge": -0.08, "angle_from_the_leaving_atom": 107}], "highest_filled_eV": -9.348, "lowest_empty_eV": 1.337}, "etchant_with_its_waters": {"molecules": "7 H₂O", "highest_filled_eV": -11.264}}, "mechanism": "direct: no adduct of the new group was found to lie on the path", "lowest_path_found": [{"point": "the reactants' complex", "molecules": "Ge₃H₈ + 7 H₂O", "free_energy_at_25_C_kJ_per_mol": {"ωB97M-V": 19.7, "PBE0-D3(BJ)": 17.2, "r²SCAN-D4": 21.8, "LC-ωPBE-D3(BJ)": 15.5, "ωB97M-V in C-PCM": 41.1}, "energy_without_thermal_terms_by_ωB97M-V_kJ_per_mol": -32.2, "centre": "Ge2", "centre's_charge": 0.14, "centre's_neighbours": [{"atoms": "Ge2–H4", "group": "H, which leaves", "length_ang": 1.536, "bond_order": 0.96, "charge": -0.08}, {"atoms": "Ge2–Ge1", "group": "GeH₃", "length_ang": 2.434, "bond_order": 0.99, "charge": 0.27, "angle_from_the_leaving_atom": 110}, {"atoms": "Ge2–Ge3", "group": "GeH₃", "length_ang": 2.434, "bond_order": 0.99, "charge": 0.28, "angle_from_the_leaving_atom": 109}, {"atoms": "Ge2–H15", "group": "H", "length_ang": 1.547, "bond_order": 0.96, "charge": -0.07, "angle_from_the_leaving_atom": 107}]}, {"point": "saddle 1", "what": "Between the two ends of its descents, Ge2–O7 forms, Ge2–H4 breaks and H26 moves from O8 to H4.", "unstable_mode_per_cm": "397i", "that_mode_mostly_changes": ["O8–H26", "Ge2–H4"], "free_energy_at_25_C_kJ_per_mol": {"ωB97M-V": 192.5, "PBE0-D3(BJ)": 185.4, "r²SCAN-D4": 176.1, "LC-ωPBE-D3(BJ)": 190.4, "ωB97M-V in C-PCM": 208.4}, "energy_without_thermal_terms_by_ωB97M-V_kJ_per_mol": 149.4, "centre": "Ge2", "centre's_charge": 0.43, "centre's_neighbours": [{"atoms": "Ge2–H4", "group": "H₂, which leaves", "length_ang": 2.134, "bond_order": 0.18, "charge": -0.15}, {"atoms": "Ge2–Ge1", "group": "GeH₃", "length_ang": 2.444, "bond_order": 0.97, "charge": 0.3, "angle_from_the_leaving_atom": 89}, {"atoms": "Ge2–Ge3", "group": "GeH₃", "length_ang": 2.443, "bond_order": 0.97, "charge": 0.31, "angle_from_the_leaving_atom": 89}, {"atoms": "Ge2–O7", "group": "OH₂", "length_ang": 2.091, "bond_order": 0.4, "charge": -0.69, "hydrogen_bonds_accepted": 0, "angle_from_the_leaving_atom": 171}, {"atoms": "Ge2–H15", "group": "H", "length_ang": 1.54, "bond_order": 0.95, "charge": -0.06, "angle_from_the_leaving_atom": 79}], "other_changing_bonds": [{"atoms": "H4–H26", "length_ang": 0.882, "bond_order": 0.68}, {"atoms": "O8–H26", "length_ang": 1.542, "bond_order": 0.2}]}, {"point": "the products' complex", "molecules": "Ge₃H₈O + H₂ + 6 H₂O", "free_energy_at_25_C_kJ_per_mol": {"ωB97M-V": 21.4, "PBE0-D3(BJ)": 24.4, "r²SCAN-D4": 16.9, "LC-ωPBE-D3(BJ)": 21.8, "ωB97M-V in C-PCM": 30.1}, "energy_without_thermal_terms_by_ωB97M-V_kJ_per_mol": -3.3, "centre": "Ge2", "centre's_charge": 0.56, "centre's_neighbours": [{"atoms": "Ge2–H4", "group": "H₂, which leaves", "length_ang": 4.758, "bond_order": 0, "charge": -0.01}, {"atoms": "Ge2–Ge1", "group": "GeH₃", "length_ang": 2.441, "bond_order": 0.97, "charge": 0.26}, {"atoms": "Ge2–Ge3", "group": "GeH₃", "length_ang": 2.435, "bond_order": 0.98, "charge": 0.27}, {"atoms": "Ge2–O5", "group": "OH", "length_ang": 1.846, "bond_order": 0.71, "charge": -0.81, "hydrogen_bonds_accepted": 2}, {"atoms": "Ge2–H15", "group": "H", "length_ang": 1.548, "bond_order": 0.93, "charge": -0.09}], "imaginary_modes_counted_as_real_per_cm": ["17i"]}], "barrier": {"at_25_C_kJ_per_mol": {"ωB97M-V": 192.5, "PBE0-D3(BJ)": 185.4, "r²SCAN-D4": 176.1, "LC-ωPBE-D3(BJ)": 190.4, "ωB97M-V in C-PCM": 208.4}, "range_over_the_methods_kJ_per_mol": 32.3, "that_range_as_percent_of_ωB97M-V's_barrier": 17, "by_ωB97M-V_it_runs": "from the separate reactants to saddle 1", "its_parts_by_ωB97M-V_kJ_per_mol": {"energy_in_a_vacuum": 201.0, "the_continuum": -51.7, "zero_point_energy": -5.3, "thermal_enthalpy": 0.5, "minus_T_times_entropy": 47.9}, "the_same_rise_by_the_structures'_B3LYP-D4_kJ_per_mol": 184.0}, "rates": [{"celsius": 25, "barrier_by_ωB97M-V_kJ_per_mol": 192.5, "log10_of_the_rate_per_second_in_pure_water": {"ωB97M-V": -20.9, "PBE0-D3(BJ)": -19.7, "r²SCAN-D4": -18.1, "LC-ωPBE-D3(BJ)": -20.6, "ωB97M-V in C-PCM": -23.7}}, {"celsius": 80, "barrier_by_ωB97M-V_kJ_per_mol": 202.0, "log10_of_the_rate_per_second_in_pure_water": {"ωB97M-V": -17.0, "PBE0-D3(BJ)": -16.0, "r²SCAN-D4": -14.6, "LC-ωPBE-D3(BJ)": -16.7, "ωB97M-V in C-PCM": -19.4}}, {"celsius": 160, "barrier_by_ωB97M-V_kJ_per_mol": 215.8, "log10_of_the_rate_per_second_in_pure_water": {"ωB97M-V": -13.1, "PBE0-D3(BJ)": -12.2, "r²SCAN-D4": -11.1, "LC-ωPBE-D3(BJ)": -12.8, "ωB97M-V in C-PCM": -15.0}}], "net_reaction": {"about": "That bond's reaction with the neutral reagent, between separate molecules in the continuum with no explicit water, each at 1 mol/L but for water, which is pure. Against eight measured equilibria, ωB97M-V's net reactions are 28 kJ/mol (109%) too favourable for the four in which HF replaces a borate's OH, and 6 (47%) off on average for the rest.", "smiles": "O + [GeH3][GeH2][GeH3] >> [H][H] + [OH][GeH]([GeH3])[GeH3]", "free_energy_at_25_C_kJ_per_mol": {"ωB97M-V": 6.4, "PBE0-D3(BJ)": 11.6, "r²SCAN-D4": 1.1, "LC-ωPBE-D3(BJ)": 10.6, "CCSD(T)": 9.6, "ωB97M-V in C-PCM": 5.1}, "energy_without_thermal_terms_by_ωB97M-V_kJ_per_mol": 19.8}, "starts_in_the_search": 9162, "series": ["Ge–H, with H or GeH₃ on the centre, in which what changes is the number of GeH₃ groups on the centre", "MH–H with two M′H₃ groups, in which what changes is the elements M and M′", "GeH(GeH₃)₂–H with each etchant"], "structures_ang": {"the separate cluster": ["Ge 0.078 -1.775 1.013", "Ge -0.942 0.286 0.205", "Ge 0.616 1.564 -1.163", "H 1.325 -1.458 1.865", "H -0.905 -2.591 1.881", "H 0.518 -2.656 -0.175", "H -2.202 -0.053 -0.624", "H -1.400 1.145 1.406", "H -0.028 2.865 -1.689", "H 1.074 0.728 -2.376", "H 1.867 1.945 -0.344"], "the reactants' complex": ["Ge 0.866 0.560 -3.179", "Ge 0.417 -0.955 -1.327", "Ge 2.447 -2.054 -0.558", "H -0.206 -0.174 -0.161", "O -0.354 0.171 2.839", "O -1.679 2.413 -0.812", "O 1.839 1.293 1.685", "O 0.919 3.017 -0.225", "O -2.701 -1.865 0.660", "O -2.535 0.840 1.222", "O -0.519 -2.547 2.208", "H -0.391 1.380 -3.545", "H 1.311 -0.223 -4.432", "H 1.992 1.552 -2.814", "H -0.612 -2.019 -1.777", "H 2.140 -3.120 0.518", "H 3.180 -2.751 -1.723", "H 3.412 -1.020 0.064", "H -0.334 -0.802 2.679", "H 1.050 0.853 2.100", "H -0.728 2.624 -0.619", "H -1.651 1.902 -1.636", "H -1.129 0.475 2.314", "H 2.328 0.575 1.254", "H 1.266 2.378 0.449", "H 1.454 2.857 -1.017", "H -2.451 -1.983 -0.270", "H -2.688 -0.888 0.801", "H -3.317 1.265 1.607", "H -2.251 1.424 0.468", "H -1.288 -2.385 1.607", "H 0.212 -2.794 1.620"], "saddle 1": ["Ge 1.123 0.724 1.604", "Ge 0.896 -1.652 1.074", "Ge -0.545 -2.689 -0.604", "H 2.427 -1.448 -0.398", "O 2.374 2.755 -1.405", "O -2.607 -0.783 2.376", "O -0.424 -2.120 2.627", "O 1.660 0.290 -1.905", "O -0.876 0.690 -1.884", "O -2.603 0.800 0.201", "O -0.328 3.455 -1.764", "H 2.584 1.154 1.383", "H 0.190 1.580 0.742", "H 0.753 0.892 3.090", "H 1.987 -2.557 1.674", "H -0.594 -4.198 -0.292", "H -1.961 -2.104 -0.494", "H 0.018 -2.468 -2.014", "H 2.146 1.783 -1.597", "H 2.617 2.768 -0.467", "H -3.368 -1.371 2.255", "H -2.577 -0.217 1.556", "H -1.302 -1.597 2.553", "H -0.058 -1.927 3.507", "H 1.973 -0.007 -2.772", "H 2.132 -0.817 -0.940", "H -1.263 0.284 -2.673", "H 0.131 0.475 -1.916", "H -2.562 1.730 0.468", "H -1.930 0.712 -0.522", "H 0.636 3.331 -1.609", "H -0.650 2.532 -1.856"], "the products' complex": ["Ge -0.990 -1.565 -3.010", "Ge 0.182 -2.157 -0.952", "Ge -1.190 -3.149 0.798", "H -1.127 -0.244 3.204", "O 0.735 -0.580 -0.166", "O -1.277 1.114 0.480", "O -1.120 2.183 -2.065", "O 1.800 -0.371 2.309", "O 2.291 3.153 0.203", "O 1.564 1.397 -1.814", "O 0.682 2.186 2.212", "H -2.231 -0.713 -2.678", "H -1.447 -2.842 -3.742", "H -0.069 -0.756 -3.945", "H 1.472 -2.965 -1.232", "H -1.654 -4.558 0.382", "H -0.387 -3.252 2.110", "H -2.429 -2.266 1.041", "H 1.113 1.316 2.385", "H 1.123 0.072 -0.812", "H -2.063 0.659 0.816", "H -0.612 0.400 0.291", "H -1.316 1.819 -1.169", "H -1.592 1.596 -2.676", "H 1.298 -0.966 2.887", "H -1.562 -0.558 3.743", "H 1.739 2.831 0.961", "H 3.208 3.066 0.504", "H 1.886 2.038 -1.136", "H 0.652 1.704 -2.021", "H -0.114 1.935 1.695", "H 1.433 -0.530 1.400"]}, "run_times": ["search by a learned potential (OrbMol-v2) plus a model of solvation (32 atoms): 678 s on 32 vCPUs (AMD EPYC).", "convergence of saddles, with the descents to their ends, by B3LYP-D4 in C-PCM water, in PySCF (32 atoms): 1,530 s on 16 vCPUs (Intel Xeon).", "relaxation of the lowest candidates by B3LYP-D4 in C-PCM water, in PySCF, 2 runs (32 atoms): 652 to 802 s each on 16 vCPUs (AMD EPYC, Intel Xeon).", "vibrations by B3LYP-D4 in C-PCM water, in PySCF, 3 runs (32 atoms): 891 to 1,129 s each on 32 vCPUs (AMD EPYC).", "search by a learned potential (OrbMol-v2) plus a model of solvation, 3 runs (11 to 21 atoms): 18 to 900 s each on 16 vCPUs (AMD EPYC).", "relaxation of the lowest candidates by B3LYP-D4 in C-PCM water, in PySCF, 5 runs (2 to 21 atoms): 12 to 242 s each on 4 vCPUs (AMD EPYC).", "vibrations by B3LYP-D4 in C-PCM water, in PySCF, 3 runs (2 to 11 atoms): 4 to 227 s each on 4 vCPUs (AMD EPYC).", "vibrations by B3LYP-D4 in C-PCM water, in PySCF, 2 runs (12 to 21 atoms): 214 to 243 s each on 16 vCPUs (AMD EPYC).", "search by a learned potential (OrbMol-v2) plus a model of solvation, 2 runs (2 to 3 atoms): 10 to 13 s each on 4 vCPUs (AMD EPYC).", "def2-TZVPD single points in PySCF, in four functionals in SMD water, and in ωB97M-V also in C-PCM and a vacuum, 3 runs (32 atoms): 763 to 1,239 s each on 8 vCPUs (AMD EPYC).", "def2-TZVPD single points in PySCF, in four functionals in SMD water, and in ωB97M-V also in C-PCM and a vacuum, 5 runs (2 to 21 atoms): 5 to 243 s each on 4 vCPUs (AMD EPYC)."]}